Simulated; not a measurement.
{"formula": "MnAu2Zn3", "space_group": "Cmmm", "property": "orbital make-up of the electronic states", "method": {"name": "r²SCAN, with Löwdin's projections of the states", "program": "our DFT code", "known_error": "In our tests on 61 crystals, our DFT code and VASP agreed within 0.05 eV on a centre and 1 point on a share nine times in ten, but another choice of orbitals often changes a share by 10 to 60% of itself, and typically moves a centre by 0.1 eV, or by 0.3 for an early metal's d and 0.7 for a metal's p."}, "notes": ["Our DFT code projects the states on free atoms' orbitals, made orthogonal by Löwdin's method, and our own script averages over energy, so counts and shares are approximate.", "A shell's centre is the mean energy of the middle 80% of its filled states, over all its element's atoms, and its marks are the means around their 10% and 90% points. Its count includes its share of the bonds, so a formally empty shell has one too.", "In our tests against measurement (in arXiv:1505.05245 and arXiv:2007.11150), r²SCAN put the d states of Zn and Cd 1.6 to 3.2 eV too high.", "Energies are from the Fermi level, and states are counted down to −12 eV, or −17 for Zn 3d. A shell may have gaps between its marks, so its centre is a mean and needn't be a level. Weight in a distant band can pull a mark far out, and the centre too.", "Densities of states are of both spins, and are converged to about 5%, except beside narrow peaks and in dips. Those at the Fermi level are averaged over about 0.1 eV, so beside a steep edge they take in its tail.", "These states are calculated without spin–orbit coupling, which would split Au 5d.", "The remaining notes are on the crystal's structure and ground state.", "r²SCAN can give a metal moments that are too large, or that the real one lacks, and can choose the wrong order."], "caution": "Some of these results are doubtful; see the notes after them.", "values": {"filled_shells": {"Mn 3d": {"electrons_per_atom": 5.7, "centre_eV": -3.45, "lower_mark_eV": -5.6, "upper_mark_eV": -1.6}, "Au 5d": {"electrons_per_atom": 9.7, "centre_eV": -5.43, "lower_mark_eV": -7.3, "upper_mark_eV": -3.9}, "Zn 3d": {"electrons_per_atom": 10.0, "centre_eV": -7.94, "lower_mark_eV": -8.4, "upper_mark_eV": -7.1}}, "states_at_the_fermi_level_per_eV_per_atom": 0.28, "mean_states_per_eV_per_atom_in_ranges_from_the_fermi_level": {"−1.5 to 0 eV": 0.28, "−0.3 to 0 eV": 0.3, "0 to 0.3 eV": 0.26, "0 to 1.5 eV": 0.45}, "shares_at_the_fermi_level_percent": {"Mn 3d": 26, "Au 5d": 6, "Zn 3d": 1, "the rest": 67}, "states_at_the_fermi_level_per_eV_per_atom_of_its_element": {"Mn 3d": 0.45, "Au 5d": 0.053, "Zn 3d": 0.005}}, "structure": {"cell": {"a": 3.928, "b": 11.969, "c": 3.877}, "sites": [["Mn", "2a", 0, 0, 0], ["Au", "4i", 0, 0.3388, 0], ["Zn", "2c", 0.5, 0, 0.5], ["Zn", "4j", 0, 0.1651, 0.5]], "relaxed_in": "r²SCAN", "starting_structure": "a calculated one from the Alexandria database"}, "ground_state": {"method": "r²SCAN", "program": "our DFT code", "energy_above_hull_meV_per_atom": 25, "magnetic_order": "antiferromagnetic"}, "notes_on_the_results": {"notes": ["Within 1.5 eV of the Fermi level the density of states, per eV and atom and averaged over about 0.1 eV, is highest (0.77) at +0.75 eV. It stays above half of that from +0.43 to +1.18 eV. Within 1.5 eV of the Fermi level it is lowest (0.24) at −0.65 eV.", "The rest of the states lies in shells that aren't named, such as most elements' outer s, or in no orbital, as between the atoms. At the Fermi level it is so large that the named shells are a poor description. Most metals' empty p shells aren't projected on, so their neighbours' counts and shares take in part of that weight."]}, "run_times": {"this_property": ["Our DFT code, r²SCAN single point with density of states (12 atoms, 10×10×10 k-mesh, 19×19×19 k-mesh for the density of states, spin-polarised): 2.2 min on 16 vCPUs (AMD EPYC)."]}}